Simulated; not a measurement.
{"formula": "AcMgPuO6", "space_group": "P312", "property": "magnetic ground state among collinear orders", "method": {"name": "r²SCAN+U (U = 1 eV on Pu)", "program": "dft", "known_error": "Our tests don't give its error for the magnetic order of a compound of Np or Pu, and it can choose the wrong order, or give one to a crystal that really has none."}, "notes": ["The moments are spins alone, and a site's is that within a sphere whose radius is about 0.4 of its atom's shortest bond.", "The values with spin–orbit coupling rest on a further run, with no atom moved and the spins started along c. All the others leave it out. A small change in an actinide's spin doesn't show that the coupling matters little.", "The moments on plutonium are the spins alone, without the orbital moment, which opposes the spin and is usually as large or larger. The real moments on plutonium, and their order, may be quite different, or they may vanish.", "With spin–orbit coupling a gap in r²SCAN+U is usually too narrow, so it needn't be nearer the real one than the gap without."], "caution": "Some of these results are doubtful; see the notes after them.", "values": {"magnetic_order": "ferromagnetic", "kind_of_order_is_decided_in_this_method": false, "net_moment_μB_per_formula_unit": 1.0, "magnetisation_T": 0.086, "site_moments_μB": {"Pu": 1.25, "O": -0.08}, "with_spin_orbit": {"sizes_of_spin_moments_μB": {"Pu": 1.14}, "net_spin_moment_μB_per_formula_unit": 0.97}, "without_it_on_the_same_k_points": {"sizes_of_spin_moments_μB": {"Pu": 1.25}, "net_spin_moment_μB_per_formula_unit": 1.0}, "list_of_orders": [{"order": "spins opposed in 1/4 of the Pu–Pu pairs at 5.39 Å", "energy_meV_per_magnetic_atom": -0.1}, {"order": "parallel spins", "energy_meV_per_magnetic_atom": 0}, {"order": "spins opposed in 3/4 of the Pu–Pu pairs at 5.39 Å", "energy_meV_per_magnetic_atom": 0.1}, {"order": "spins opposed in half of the Pu–Pu pairs at 5.39 Å", "energy_meV_per_magnetic_atom": 0.2}]}, "structure": {"cell": {"a": 5.39, "c": 5.378}, "sites": [["Mg", "1a", 0, 0, 0], ["Ac", "1d", "1/3", "2/3", 0.5], ["Pu", "1e", "2/3", "1/3", 0], ["O", "6l", 0.3464, 0.04, 0.2077]], "relaxed_in": "r²SCAN+U (U = 1 eV on Pu)", "starting_structure": "a calculated one from the Alexandria database"}, "ground_state": {"method": "r²SCAN+U", "program": "dft", "energy_above_hull_meV_per_atom": 44}, "notes_on_the_results": {"notes": ["By their coarse meshes of k-points, the list's energies can be several meV off.", "The lowest orders that were compared lie within 1 meV per magnetic atom of each other, so in this method the crystal would order only below about 10 K, if at all, unless other pairs of spins couple more strongly.", "The magnetic order is undecided, since the lowest states are too close to rank with confidence. One of them has opposed spins and no net moment, and the values are for another.", "No state is clearly lower than this one, of those found from five collinear starts. The list's distances and energies, per Pu, are from rougher runs with fewer k-points, on the structure relaxed from parallel spins. With the full k-points, and relaxed only where that promised a gain, the best other state lies 0.1 meV per Pu lower. That is so slight that parallel spins are shown by convention. The gap depends on the order: in r²SCAN+U and on the same k-points, another state, with opposed spins and no net moment, has a gap that is 0.06 eV wider. The list leaves out the state without moments, which lies at +928.", "The electrons with a U may settle in several states, and this is the lowest that a search found in this cell."]}}